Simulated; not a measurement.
{"material": "amorphous SiO₂/largely crystalline HfO₂ with an oxide layer of 75% Po and 25% Ta", "family": "dipole layers between amorphous silica and largely crystalline hafnia", "design": {"dopant": "Po", "codopant": "Ta", "share": 25}, "added_cations_1e14_per_cm2": {"Po": 5.44, "Ta": 1.81}, "method": "Learned potentials made this structure. NEP89 quenched the two films, and PET-MAD relaxed them, and then, with every mass set to 25 u, melted the middle of the stack at 5000 K, held it at 3200 K for 4.5 ps, cooled it to 1400 K in 9 ps and then to 100 K, and relaxed it. r²SCAN at 500 eV (PAW, Γ point, dipole correction) then relaxed it for up to 12 steps, towards 0.12 eV/Å. Atoms tagged 0 stayed where the potentials put them, and those tagged 2 moved as one body. The undoped stacks' and crystalline oxides' values were calculated beforehand in the DFT code, with the same PAW files. A threshold shift is the vacuum step of a blank, which is the same stack with a layer of HfO₂, less this stack's.", "check_against_measurements": "This method missed its check: for six elements, differences between mean shifts were 0.32 V off, where 0.25 was allowed and predicting no change gives 0.44. That supports a large change's direction, and not its size. The other quantities are unchecked. No measured shift was compared for Po.", "limits": "There is no silicon channel, gate metal or fixed charge, and the layer was put at the interface by hand. The potentials have no explicit long-range electrostatics. PET-MAD's energies favour large dipoles more than r²SCAN's do, so it probably exaggerates differences between layers. The slab's free faces can set its gap. The melt's height is fixed by an assumed volume for each oxide, which the added thickness mostly repeats.", "note": "This is one small glass. Its step scatters from glass to glass by 0.6 to 1.2 V, depending on the layer, so only the mean of many is a prediction. A state's shares are as the DFT code divides it among the atoms, and another division would give other shares.", "zero_of_the_shifts": "The blank only adds HfO₂ to HfO₂, which should shift nothing, yet its vacuum step lies 0.26 ± 0.05 V from that of the stack with no layer, for an unknown cause. So the zero of these shifts is unsure by about that much, and those from the blank were mostly more negative than the measured ones.", "threshold_shift_of_all_cells_V": {"mean": -0.857, "standard_error": 0.063, "cells": 126, "mean_from_the_stack_with_no_layer": -0.587}, "r2SCAN": {"vacuum_step_hafnia_less_silica_eV": -0.144, "slab_gap_eV": 2.597, "highest_filled_state_shares": {"Si": 0.0, "O": 0.95, "Hf": 0.05, "Po": 0.0, "Ta": 0.0}, "lowest_empty_state_shares": {"Si": 0.04, "O": 0.47, "Hf": 0.02, "Po": 0.44, "Ta": 0.03}, "threshold_shift_V": -1.878, "largest_force_left_eV_per_angstrom": 0.231, "dopants": {"Po": {"effective_coordination_number": 3.64, "oxygen_bond_angstrom": 2.078, "share_of_its_oxygens_on_Si": 0.55, "share_of_its_oxygens_on_Hf": 0.45}, "Ta": {"effective_coordination_number": 5.16, "oxygen_bond_angstrom": 1.946, "share_of_its_oxygens_on_Si": 0.27, "share_of_its_oxygens_on_Hf": 0.64}}, "Si_O_Si_bridges": 38, "oxygens_on_one_Si": 20, "O_O_bonds": 0}, "structure_from_the_learned_potentials": {"cell_angstrom": [10.5, 10.5, 30.0], "elements": "Si O Si O Si O Si Si O O O Si O Si O O O Si O O O O Si O Si O O O O Si O O O O O O Si Si Si Si Si O O O O O Si O O O O O O O O O Si O O O Si Si O O O Si O Si O O Si Si O O Hf Hf O O Hf O Hf O O O O Hf Hf O Hf O Hf O O Hf O O O O O Hf O Hf O O O O Hf O O O O Hf O O Hf O O Hf Hf O O Hf O Hf Hf O Hf O O O Hf O O O Hf O O O O O O Hf Hf O O O Po O O O O O O O Po Po O O O O Po O O Po Ta O O Po Ta", "tags": "0101000011111101111111011001100100101110100001111000001000010100110100101212211221211221122211122111212111112212111122111222121212212212221212221111111111111111111111111", "positions_angstrom": [[3.743, 9.258, 7.431], [4.573, 3.553, 11.281], [0.996, 9.025, 6.589], [3.176, 1.512, 10.39], [5.669, 6.847, 7.597], [3.729, 0.395, 7.644], [1.188, 6.043, 6.27], [9.689, 3.949, 6.038], [5.192, 7.648, 13.177], [1.854, 1.493, 14.985], [7.328, 4.872, 10.48], [8.713, 1.227, 9.476], [2.344, 5.249, 11.988], [1.859, 5.313, 10.43], [6.398, 7.084, 9.022], [7.304, 8.724, 14.223], [7.834, 0.707, 12.85], [10.02, 3.936, 13.703], [0.342, 4.769, 10.12], [8.843, 10.34, 10.299], [4.602, 6.921, 18.482], [0.691, 0.44, 12.687], [3.985, 4.706, 6.391], [3.5, 9.773, 14.531], [3.815, 0.645, 11.611], [5.349, 4.508, 5.465], [6.988, 3.467, 7.299], [8.726, 2.554, 10.426], [1.1, 9.329, 10.631], [10.188, 5.199, 8.704], [9.614, 4.097, 7.666], [9.547, 8.932, 12.492], [8.946, 6.193, 8.988], [3.477, 3.138, 6.63], [3.093, 1.386, 12.903], [4.702, 2.614, 8.711], [6.498, 1.602, 12.734], [6.301, 7.412, 14.378], [3.781, 3.003, 9.985], [4.295, 1.884, 7.327], [8.054, 3.709, 11.356], [2.595, 9.152, 6.281], [4.532, 5.652, 7.641], [8.241, 4.316, 5.333], [0.747, 9.041, 8.2], [2.753, 4.207, 9.597], [1.514, 1.612, 13.417], [7.961, 7.324, 11.131], [0.758, 3.01, 13.163], [8.18, 1.117, 6.295], [0.695, 7.567, 5.922], [9.844, 1.242, 8.304], [0.072, 10.287, 6.101], [0.232, 5.026, 5.452], [1.825, 6.907, 10.047], [2.716, 5.594, 5.866], [6.854, 4.629, 6.148], [5.634, 1.477, 6.514], [7.288, 1.22, 8.706], [6.888, 3.097, 12.315], [9.772, 1.103, 6.653], [0.572, 9.416, 12.148], [5.046, 8.304, 7.094], [3.22, 8.6, 8.824], [5.434, 0.901, 11.705], [7.621, 6.375, 9.894], [6.85, 6.189, 6.657], [1.701, 8.43, 9.425], [0.929, 5.877, 7.881], [10.278, 2.436, 5.854], [4.413, 3.435, 17.56], [7.044, 1.832, 7.209], [7.514, 9.184, 17.033], [3.116, 3.054, 22.654], [0.812, 5.073, 18.445], [1.867, 6.546, 24.241], [5.971, 4.8, 24.664], [3.126, 6.804, 14.501], [3.558, 10.11, 20.434], [0.721, 4.797, 24.667], [1.868, 3.048, 24.241], [3.893, 3.203, 19.084], [8.366, 3.047, 22.655], [9.784, 6.471, 18.806], [9.201, 3.162, 14.893], [9.779, 8.296, 23.136], [7.118, 3.048, 24.241], [4.341, 1.434, 21.024], [2.662, 2.738, 20.627], [0.723, 8.297, 24.661], [4.53, 8.3, 23.136], [5.645, 10.05, 22.851], [3.81, 4.688, 16.804], [3.558, 6.583, 16.475], [9.497, 4.81, 20.944], [0.723, 1.298, 24.664], [8.365, 6.551, 22.654], [6.877, 5.401, 20.285], [0.03, 5.347, 14.339], [5.461, 8.715, 17.674], [3.164, 4.802, 24.613], [8.526, 6.541, 20.519], [0.393, 6.545, 22.851], [4.864, 9.99, 18.965], [9.27, 3.863, 18.062], [4.28, 8.302, 21.047], [0.151, 10.092, 20.226], [10.163, 1.317, 18.799], [0.396, 3.048, 22.85], [3.114, 10.048, 22.653], [1.878, 0.905, 20.494], [9.78, 4.796, 23.138], [5.983, 3.812, 17.962], [10.075, 9.194, 18.487], [9.374, 2.857, 20.093], [2.069, 5.919, 19.723], [8.415, 1.302, 24.612], [1.866, 10.047, 24.238], [1.492, 8.778, 17.531], [9.748, 1.186, 21.112], [8.642, 6.436, 16.385], [9.78, 1.299, 23.137], [5.972, 1.298, 24.666], [7.116, 6.549, 24.24], [5.967, 3.727, 20.03], [3.165, 8.298, 24.611], [3.785, 6.506, 20.291], [3.164, 1.3, 24.606], [5.56, 7.297, 15.838], [8.412, 4.8, 24.609], [4.53, 4.8, 23.137], [1.321, 3.466, 17.208], [8.415, 8.299, 24.613], [8.364, 10.05, 22.655], [3.96, 1.248, 15.058], [5.644, 3.049, 22.852], [3.115, 6.549, 22.654], [5.973, 8.301, 24.664], [7.697, 1.838, 16.836], [0.391, 10.047, 22.851], [7.492, 7.699, 18.987], [4.532, 1.298, 23.135], [7.118, 10.049, 24.242], [5.644, 6.55, 22.85], [0.988, 3.523, 19.863], [3.612, 9.556, 11.77], [0.355, 1.724, 16.891], [7.453, 2.529, 20.018], [1.662, 6.593, 17.216], [7.343, 6.193, 14.092], [3.851, 3.394, 14.243], [4.347, 4.702, 21.042], [3.436, 8.595, 16.981], [10.29, 8.365, 16.191], [7.337, 0.161, 15.515], [9.378, 7.055, 14.554], [5.448, 10.305, 16.103], [5.847, 1.545, 14.226], [1.933, 9.062, 19.539], [9.142, 4.295, 12.39], [4.171, 4.767, 12.908], [9.706, 8.359, 21.001], [1.46, 8.379, 13.027], [7.897, 3.821, 16.551], [3.36, 8.4, 13.406], [1.685, 0.227, 17.221], [4.24, 2.085, 16.754], [7.71, 9.333, 11.717], [8.892, 7.884, 17.714]]}, "structure_after_r2SCAN": {"cell_angstrom": [10.5, 10.5, 30.0], "elements": "Si O Si O Si O Si Si O O O Si O Si O O O Si O O O O Si O Si O O O O Si O O O O O O Si Si Si Si Si O O O O O Si O O O O O O O O O Si O O O Si Si O O O Si O Si O O Si Si O O Hf Hf O O Hf O Hf O O O O Hf Hf O Hf O Hf O O Hf O O O O O Hf O Hf O O O O Hf O O O O Hf O O Hf O O Hf Hf O O Hf O Hf Hf O Hf O O O Hf O O O Hf O O O O O O Hf Hf O O O Po O O O O O O O Po Po O O O O Po O O Po Ta O O Po Ta", "tags": "0101000011111101111111011001100100101110100001111000001000010100110100101212211221211221122211122111212111112212111122111222121212212212221212221111111111111111111111111", "positions_angstrom": [[3.743, 9.258, 7.431], [4.575, 3.594, 11.284], [0.996, 9.025, 6.589], [3.206, 1.54, 10.409], [5.669, 6.847, 7.597], [3.729, 0.395, 7.644], [1.188, 6.043, 6.27], [9.689, 3.949, 6.038], [5.342, 7.772, 13.175], [1.935, 1.544, 15.003], [7.346, 4.97, 10.559], [8.712, 1.283, 9.484], [2.358, 5.288, 11.988], [1.858, 5.332, 10.432], [6.398, 7.084, 9.022], [7.422, 8.904, 14.237], [7.883, 0.819, 12.892], [10.074, 4.018, 13.75], [0.345, 4.777, 10.122], [8.849, 10.431, 10.349], [4.78, 7.101, 18.535], [0.769, 0.514, 12.695], [3.985, 4.706, 6.391], [3.656, 9.848, 14.542], [3.875, 0.705, 11.634], [5.349, 4.508, 5.465], [6.988, 3.467, 7.299], [8.706, 2.637, 10.399], [1.14, 9.361, 10.646], [10.188, 5.199, 8.704], [9.614, 4.097, 7.666], [9.642, 8.992, 12.523], [8.946, 6.193, 8.988], [3.477, 3.138, 6.63], [3.162, 1.461, 12.916], [4.702, 2.614, 8.711], [6.536, 1.687, 12.776], [6.44, 7.577, 14.398], [3.792, 3.032, 9.988], [4.295, 1.884, 7.327], [8.077, 3.779, 11.387], [2.595, 9.152, 6.281], [4.532, 5.652, 7.641], [8.241, 4.316, 5.333], [0.747, 9.041, 8.2], [2.757, 4.229, 9.595], [1.588, 1.687, 13.443], [8.0, 7.467, 11.07], [0.818, 3.083, 13.218], [8.18, 1.117, 6.295], [0.695, 7.567, 5.922], [9.844, 1.242, 8.304], [0.072, 10.287, 6.101], [0.232, 5.026, 5.452], [1.809, 6.925, 10.049], [2.716, 5.594, 5.866], [6.854, 4.629, 6.148], [5.634, 1.477, 6.514], [7.288, 1.22, 8.706], [6.894, 3.185, 12.336], [9.772, 1.103, 6.653], [0.665, 9.478, 12.182], [5.046, 8.304, 7.094], [3.22, 8.6, 8.824], [5.494, 0.956, 11.74], [7.643, 6.442, 9.909], [6.85, 6.189, 6.657], [1.703, 8.448, 9.433], [0.929, 5.877, 7.881], [10.278, 2.436, 5.854], [4.61, 3.595, 17.615], [7.044, 1.832, 7.209], [7.666, 9.344, 17.059], [3.364, 3.245, 22.729], [1.023, 5.267, 18.595], [2.116, 6.737, 24.315], [6.219, 4.991, 24.739], [3.277, 6.875, 14.506], [3.775, 10.321, 20.526], [0.969, 4.988, 24.742], [2.116, 3.239, 24.315], [4.048, 3.427, 19.121], [8.614, 3.238, 22.73], [9.973, 6.654, 18.865], [9.279, 3.285, 14.969], [10.028, 8.487, 23.211], [7.366, 3.239, 24.316], [4.608, 1.668, 21.057], [2.88, 2.947, 20.723], [0.971, 8.488, 24.736], [4.778, 8.491, 23.211], [5.893, 10.241, 22.926], [4.157, 4.869, 16.785], [3.726, 6.737, 16.518], [9.735, 5.01, 21.005], [0.971, 1.49, 24.738], [8.613, 6.742, 22.729], [7.098, 5.475, 20.356], [0.084, 5.459, 14.33], [5.6, 8.887, 17.743], [3.412, 4.993, 24.687], [8.703, 6.692, 20.612], [0.642, 6.736, 22.926], [5.042, 10.177, 19.013], [9.467, 3.986, 18.146], [4.497, 8.495, 21.106], [0.351, 10.262, 20.318], [10.399, 1.509, 18.902], [0.644, 3.24, 22.925], [3.362, 10.238, 22.728], [2.117, 1.112, 20.598], [10.028, 4.987, 23.212], [6.201, 3.865, 18.046], [10.248, 9.395, 18.539], [9.579, 3.033, 20.228], [2.284, 6.138, 19.837], [8.663, 1.493, 24.687], [2.115, 10.238, 24.312], [1.68, 8.964, 17.613], [9.987, 1.363, 21.197], [8.759, 6.598, 16.465], [10.029, 1.49, 23.212], [6.22, 1.489, 24.741], [7.364, 6.74, 24.314], [6.156, 3.791, 20.143], [3.413, 8.489, 24.686], [4.017, 6.686, 20.394], [3.412, 1.491, 24.68], [5.689, 7.487, 15.843], [8.66, 4.99, 24.684], [4.778, 4.991, 23.212], [1.567, 3.675, 17.33], [8.664, 8.49, 24.687], [8.612, 10.241, 22.73], [4.025, 1.358, 15.136], [5.892, 3.24, 22.927], [3.363, 6.74, 22.729], [6.221, 8.492, 24.738], [7.866, 1.932, 16.908], [0.64, 10.238, 22.926], [7.694, 7.874, 19.089], [4.78, 1.489, 23.21], [7.366, 10.24, 24.316], [5.892, 6.742, 22.924], [1.194, 3.708, 19.966], [3.68, 9.612, 11.764], [0.582, 1.934, 17.047], [7.677, 2.644, 20.069], [1.866, 6.745, 17.301], [7.505, 6.372, 14.126], [3.832, 3.511, 14.251], [4.558, 4.861, 21.107], [3.6, 8.752, 17.022], [10.471, 8.488, 16.254], [7.436, 0.314, 15.582], [9.511, 7.176, 14.652], [5.554, 10.472, 16.169], [5.875, 1.665, 14.255], [2.132, 9.285, 19.597], [9.189, 4.313, 12.422], [4.166, 4.819, 12.882], [9.937, 8.533, 21.061], [1.566, 8.472, 13.08], [8.046, 3.911, 16.71], [3.486, 8.478, 13.426], [1.907, 0.419, 17.281], [4.372, 2.265, 16.785], [7.808, 9.421, 11.803], [9.072, 8.054, 17.807]]}, "run_times": ["melt and quench of 2 cells with the learned potential PET-MAD, 64 runs (169 atoms): 2,143 to 4,948 s each on 4 vCPUs (AMD EPYC, Intel Xeon).", "r²SCAN relaxation, 128 runs (169 atoms): 543 to 2,041 s each on 16 vCPUs (AMD EPYC, Intel Xeon).", "HSE06 single point, 4 runs (169 atoms): 779 to 1,603 s each on 16 vCPUs (AMD EPYC)."]}